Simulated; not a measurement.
{"material": "RhSn₂ on ZnO(0001)", "family": "contacts to zinc oxide and gallium oxide", "design": {"semiconductor": "ZnO", "face": "(0001)", "contact": "RhSn2"}, "name": "RhSn₂ on ZnO(0001)", "semiconductor": "ZnO", "semiconductor_face": "(0001)", "contact": "RhSn2", "contact_structure": "relaxed from COD 1523795", "contact_space_group": "I4/mcm", "spin": "none, so any magnetic order is left out", "terminating_element": null, "segregated_element": null, "method": "Periodic cells of alternating semiconductor and contact, each with two interfaces and its own orientation of the contact, which takes the strain. The learned potential PET-MAD chose each cell's endings and arrangement. Our DFT code then relaxed all but the semiconductor's middle in r²SCAN (PAW, 480 eV). A barrier joins r²SCAN's Fermi level to the bulk's HSE06 band edges through the electrostatic potential in that middle, with spin–orbit coupling in the valence edge. It is the named face's, and the interface energy is the mean of that face's and the opposite one's. The interface energy is against the bulk semiconductor and the strained contact, whose strain energy is the learned potential's, at the chemical potentials given, which are in the middle of any range that is left free, and against the pure element for any added atoms. That with no reservoir has each cell at the potentials that favour it least, of those that the two crystals allow. A relaxation has settled once its forces are under 0.12 eV/Å and the next step promises under 0.03 eV, or once they are under 0.35 eV/Å and two steps have gained under 0.03 eV.", "check_against_measurements": {"summary": "This method failed its comparison with measurements on such contacts. Against published electron barriers of 28 contacts on ZnO and β-Ga₂O₃, it was 0.57 eV off (root mean square), and 0.28 eV too low on average. The difference between two contacts was 0.75 eV off, which is worse than the 0.25 eV of predicting none, as it makes barriers vary with the metal far more than measured ones do. Compounds and interface energies are unchecked. That comparison came before the search was made to favour stoichiometric faces, and a rerun of most of its cases was still worse than predicting none. The calculated gaps of ZnO and β-Ga₂O₃ are only 2.50 and 4.19 eV, against a measured 3.35 (as quoted in Allen's thesis, University of Canterbury, 2008) and 4.88 (as quoted by Mock et al., Physical Review B 96, 245205, 2017), so hole barriers are probably too low. So these values are this method's, and aren't known to be a real contact's.", "properties": {}}, "notes": ["on this polar face the barrier is rough, as the potential's slope in the semiconductor's middle is followed in a straight line to the face", "every interface is clean and at 0 K; the search lets the outer 3 to 4 Å of each crystal mix, which for a reactive metal can take up most or all of the contact, as that may be only 11 Å thick", "the search is short and can miss the lowest arrangement, and the barriers have no image lowering or band bending", "the k-mesh is shifted to leave out the zone's centre, so states at a band's very edge aren't sampled; a negative barrier means that the Fermi level lies in the band, and its size is rough", "VASP supplied the band edges' small steps from the k-mesh to the true extrema, and the spin–orbit shift", "in choosing the cells, any more or less O than a stoichiometric face has was priced at whichever end of the semiconductor's range of chemical potentials favours it least", "the search could add or remove outer atoms, so the element that meets the contact needn't be the one that usually ends this face"], "caution": "Some of these results are doubtful; see the notes after them.", "electron_barrier_eV": -0.23, "hole_barrier_eV": 2.73, "hse06_band_gap_eV": 2.5, "interface_energy_J_per_m2": 1.06, "interface_energy_with_no_reservoir_J_per_m2": 1.15, "values_are": "means over the cells", "cells_without_a_result": 0, "barrier_standard_error_eV": 0.19, "barrier_standard_error_is": "from the 0.27 eV by which such a contact's cells usually scatter", "chemical_potentials_against_the_elements_eV": {"Zn": -1.64, "O": -1.64, "Rh": -0.66, "Sn": -0.33}, "cells": [{"contact_face": "(110)", "contact_strains_percent": [6.8, -1.9], "area_angstrom2": 27.3, "formula": "O27Rh6Sn13Zn27", "electron_barrier_eV": -0.36, "hole_barrier_eV": 2.86, "interface_energy_J_per_m2": 0.91, "rough_electron_barrier_at_the_opposite_face_eV": 0.35, "k_mesh": [6, 6, 1], "largest_force_eV_per_angstrom": 0.074, "relaxation_settled": true, "thickest_mixed_layer_angstrom": 0.0, "contact_atoms": 19, "contact_atoms_over_3.6_angstrom_from_the_semiconductors": 15, "structure_from_the_learned_potential": {"lattice_angstrom": [[0.0, 5.61, 0.0], [-4.858, -2.805, 0.0], [-1.609, -0.963, 39.126]], "species": ["Sn", "Rh", "Rh", "Sn", "Sn", "O", "O", "O", "Zn", "Zn", "Zn", "O", "O", "O", "Zn", "Zn", "Zn", "O", "O", "O", "Zn", "Zn", "Zn", "O", "O", "O", "Zn", "Zn", "Zn", "O", "O", "O", "Zn", "Zn", "Zn", "O", "O", "O", "Zn", "Zn", "Zn", "O", "O", "O", "Zn", "Zn", "Zn", "O", "O", "O", "Zn", "Zn", "Zn", "O", "O", "O", "Zn", "Zn", "Zn", "Sn", "Sn", "Sn", "Rh", "Rh", "Sn", "Sn", "Sn", "Sn", "Rh", "Rh", "Sn", "Sn", "Sn"], "cartesian_positions_angstrom": [[-3.238, -0.018, -15.024], [-0.81, 1.382, -14.766], [-0.806, 4.187, -14.768], [-4.635, 2.783, -12.872], [-1.847, 2.785, -12.876], [-0.019, -0.0, -10.784], [-1.599, 2.804, -10.786], [-3.238, 0.009, -10.748], [-4.796, -0.898, -10.123], [-1.682, -0.9, -10.122], [-3.238, 1.806, -10.103], [-0.006, 1.865, -8.157], [-1.611, 4.67, -8.157], [-3.237, 1.882, -8.147], [-3.238, -0.002, -7.516], [-1.615, 2.806, -7.502], [-0.003, 5.611, -7.503], [-3.239, 0.002, -5.548], [-0.001, 0.002, -5.538], [-1.619, 2.807, -5.537], [0.001, 1.871, -4.899], [-1.621, 4.676, -4.899], [-3.239, 1.869, -4.9], [0.0, 1.87, -2.929], [-1.619, 4.675, -2.929], [-3.239, 1.87, -2.929], [-3.239, 0.0, -2.296], [0.0, 0.0, -2.296], [-1.619, 2.805, -2.296], [-3.239, 0.0, -0.316], [0.0, 0.0, -0.316], [-1.619, 2.805, -0.316], [0.0, 1.87, 0.316], [-1.619, 4.675, 0.316], [-3.239, 1.87, 0.316], [0.0, 1.87, 2.296], [-1.619, 4.675, 2.296], [-3.239, 1.87, 2.296], [-3.239, 0.0, 2.929], [0.0, 0.0, 2.929], [-1.619, 2.805, 2.929], [-3.245, -0.003, 4.924], [-0.001, 0.004, 4.923], [-1.616, 2.802, 4.924], [-0.002, 1.867, 5.533], [-1.62, 4.674, 5.503], [-3.241, 1.869, 5.503], [-1.62, -0.935, 7.506], [-3.242, 1.869, 7.505], [-4.86, -0.941, 7.549], [-3.226, 0.007, 8.091], [-1.637, 2.812, 8.091], [-0.002, 5.586, 8.104], [-3.236, 0.01, 10.106], [-1.634, 2.815, 10.105], [-0.005, 5.587, 10.126], [-0.006, 1.865, 10.503], [-1.639, -0.936, 10.805], [-3.233, 1.869, 10.807], [-1.558, 4.625, 13.449], [-3.269, 1.819, 13.452], [-4.844, -0.983, 14.577], [-2.407, 0.422, 15.63], [-2.418, 3.227, 15.63], [-4.845, 1.824, 16.325], [-1.534, 1.824, 17.814], [-3.294, -0.981, 17.816], [-4.841, 1.819, 19.331], [-2.41, 3.225, 20.028], [-2.417, 0.42, 20.03], [-4.844, -0.989, 20.946], [-1.511, 4.63, 22.257], [-3.321, 1.823, 22.255]]}, "structure_relaxed_in_r2scan": {"lattice_angstrom": [[0.0, 5.61, 0.0], [-4.858, -2.805, 0.0], [-1.606, -0.966, 39.135]], "species": ["Sn", "Rh", "Rh", "Sn", "Sn", "O", "O", "O", "Zn", "Zn", "Zn", "O", "O", "O", "Zn", "Zn", "Zn", "O", "O", "O", "Zn", "Zn", "Zn", "O", "O", "O", "Zn", "Zn", "Zn", "O", "O", "O", "Zn", "Zn", "Zn", "O", "O", "O", "Zn", "Zn", "Zn", "O", "O", "O", "Zn", "Zn", "Zn", "O", "O", "O", "Zn", "Zn", "Zn", "O", "O", "O", "Zn", "Zn", "Zn", "Sn", "Sn", "Sn", "Rh", "Rh", "Sn", "Sn", "Sn", "Sn", "Rh", "Rh", "Sn", "Sn", "Sn"], "cartesian_positions_angstrom": [[-3.238, -0.016, -15.089], [-0.807, 1.388, -14.779], [-0.812, 4.192, -14.781], [-4.644, 2.783, -12.878], [-1.834, 2.792, -12.878], [-0.022, -0.005, -10.765], [-1.597, 2.804, -10.765], [-3.238, 0.008, -10.713], [-4.8, -0.906, -10.124], [-1.676, -0.905, -10.12], [-3.238, 1.816, -10.105], [-0.007, 1.863, -8.145], [-1.612, 4.668, -8.142], [-3.238, 1.883, -8.138], [-3.239, -0.001, -7.527], [-1.615, 2.805, -7.506], [-0.003, 5.61, -7.506], [-3.239, 0.001, -5.546], [-0.0, 0.0, -5.531], [-1.619, 2.805, -5.531], [0.003, 1.871, -4.907], [-1.622, 4.676, -4.907], [-3.239, 1.868, -4.908], [0.0, 1.87, -2.929], [-1.619, 4.675, -2.929], [-3.239, 1.87, -2.929], [-3.239, 0.0, -2.296], [0.0, 0.0, -2.296], [-1.619, 2.805, -2.296], [-3.239, 0.0, -0.316], [0.0, 0.0, -0.316], [-1.619, 2.805, -0.316], [0.0, 1.87, 0.316], [-1.619, 4.675, 0.316], [-3.239, 1.87, 0.316], [0.0, 1.87, 2.296], [-1.619, 4.675, 2.296], [-3.239, 1.87, 2.296], [-3.239, 0.0, 2.929], [0.0, 0.0, 2.929], [-1.619, 2.805, 2.929], [-3.245, -0.003, 4.915], [-0.002, 0.003, 4.912], [-1.617, 2.802, 4.915], [-0.002, 1.867, 5.541], [-1.62, 4.675, 5.516], [-3.241, 1.87, 5.516], [-1.619, -0.934, 7.505], [-3.242, 1.87, 7.506], [-4.86, -0.945, 7.539], [-3.229, 0.006, 8.114], [-1.633, 2.812, 8.114], [-0.002, 5.588, 8.136], [-3.243, 0.006, 10.108], [-1.622, 2.813, 10.109], [-0.002, 5.586, 10.142], [-0.004, 1.861, 10.576], [-1.646, -0.937, 10.824], [-3.217, 1.866, 10.822], [-1.546, 4.634, 13.459], [-3.284, 1.818, 13.458], [-4.843, -0.98, 14.518], [-2.412, 0.422, 15.627], [-2.419, 3.226, 15.621], [-4.846, 1.824, 16.3], [-1.512, 1.818, 17.805], [-3.317, -0.976, 17.805], [-4.844, 1.826, 19.318], [-2.411, 3.226, 20.021], [-2.418, 0.421, 20.009], [-4.845, -0.979, 20.966], [-1.53, 4.625, 22.246], [-3.3, 1.826, 22.246]]}}, {"contact_face": "(100)", "contact_strains_percent": [0.7, -1.9], "area_angstrom2": 36.3, "formula": "O36Rh9Sn19Zn36", "electron_barrier_eV": -0.1, "hole_barrier_eV": 2.6, "interface_energy_J_per_m2": 1.21, "rough_electron_barrier_at_the_opposite_face_eV": 0.09, "k_mesh": [6, 4, 1], "largest_force_eV_per_angstrom": 0.085, "relaxation_settled": true, "thickest_mixed_layer_angstrom": 0.0, "contact_atoms": 28, "contact_atoms_over_3.6_angstrom_from_the_semiconductors": 20, "structure_from_the_learned_potential": {"lattice_angstrom": [[0.0, 5.61, 0.0], [-6.478, 0.0, 0.0], [0.921, 1.762, 39.392]], "species": ["Sn", "Sn", "Rh", "Rh", "Sn", "Rh", "Sn", "Sn", "O", "O", "O", "O", "Zn", "Zn", "Zn", "Zn", "O", "O", "O", "O", "Zn", "Zn", "Zn", "Zn", "O", "O", "O", "O", "Zn", "Zn", "Zn", "Zn", "O", "O", "O", "O", "Zn", "Zn", "Zn", "Zn", "O", "O", "O", "O", "Zn", "Zn", "Zn", "Zn", "O", "O", "O", "O", "Zn", "Zn", "Zn", "Zn", "O", "O", "O", "O", "Zn", "Zn", "Zn", "Zn", "O", "O", "O", "O", "Zn", "Zn", "Zn", "Zn", "O", "O", "O", "O", "Zn", "Zn", "Zn", "Zn", "Sn", "Sn", "Sn", "Sn", "Rh", "Rh", "Sn", "Sn", "Sn", "Sn", "Rh", "Rh", "Sn", "Sn", "Sn", "Sn", "Rh", "Rh", "Sn", "Sn"], "cartesian_positions_angstrom": [[-2.249, 0.043, -15.552], [-4.335, 2.844, -15.566], [-0.051, 1.478, -14.636], [-0.057, 4.217, -14.61], [-4.251, 0.035, -13.334], [-4.453, 2.821, -13.031], [-1.878, 2.86, -12.986], [-0.837, 0.066, -12.586], [-4.824, 2.807, -10.826], [-1.58, 2.811, -10.807], [-0.056, 5.612, -10.656], [-3.227, 5.593, -10.758], [-4.832, 4.65, -10.176], [-3.246, 1.832, -10.178], [-6.409, 1.937, -10.118], [-1.73, 4.618, -9.994], [-4.863, 4.676, -8.185], [-3.23, 1.877, -8.185], [-6.468, 1.879, -8.159], [-1.628, 4.662, -8.072], [-3.268, 0.018, -7.509], [-6.464, 0.004, -7.518], [-4.841, 2.816, -7.519], [-1.62, 2.772, -7.484], [-3.245, 0.004, -5.541], [-4.856, 2.808, -5.55], [0.002, 0.003, -5.546], [-1.618, 2.801, -5.524], [-4.862, 4.674, -4.901], [0.007, 1.868, -4.9], [-1.621, 4.679, -4.908], [-3.244, 1.87, -4.897], [-4.858, 4.675, -2.929], [0.0, 1.87, -2.929], [-1.619, 4.675, -2.929], [-3.239, 1.87, -2.929], [-3.239, 0.0, -2.296], [-4.858, 2.805, -2.296], [0.0, 0.0, -2.296], [-1.619, 2.805, -2.296], [-3.239, 0.0, -0.316], [-4.858, 2.805, -0.316], [0.0, 0.0, -0.316], [-1.619, 2.805, -0.316], [-4.858, 4.675, 0.316], [0.0, 1.87, 0.316], [-1.619, 4.675, 0.316], [-3.239, 1.87, 0.316], [-4.858, 4.675, 2.296], [0.0, 1.87, 2.296], [-1.619, 4.675, 2.296], [-3.239, 1.87, 2.296], [-3.239, 0.0, 2.929], [-4.858, 2.805, 2.929], [0.0, 0.0, 2.929], [-1.619, 2.805, 2.929], [-3.235, 0.0, 4.926], [-4.857, 2.803, 4.914], [0.002, -0.002, 4.914], [-1.62, 2.806, 4.926], [-4.86, 4.67, 5.511], [0.004, 1.865, 5.511], [-1.612, 4.676, 5.524], [-3.243, 1.871, 5.524], [-1.596, 4.682, 7.531], [-3.255, 1.877, 7.531], [0.012, 1.858, 7.507], [-4.863, 4.663, 7.507], [0.028, 5.617, 8.136], [-4.88, 2.812, 8.137], [-3.246, -0.012, 8.066], [-1.606, 2.792, 8.066], [0.055, 5.626, 10.153], [-4.907, 2.822, 10.154], [-3.254, -0.03, 10.069], [-1.6, 2.775, 10.068], [-4.83, 4.669, 10.851], [-0.023, 1.864, 10.851], [-3.248, 1.859, 10.613], [-1.607, 4.664, 10.611], [-1.409, 4.605, 13.219], [-3.406, 1.801, 13.225], [-0.27, 1.81, 13.867], [-4.542, 4.612, 13.878], [-2.396, 0.404, 15.302], [-2.408, 3.208, 15.303], [-4.65, 1.806, 16.21], [-0.157, 4.61, 16.209], [-1.342, 1.805, 17.4], [-3.461, 4.611, 17.401], [-5.643, 3.207, 18.426], [-5.634, 0.406, 18.431], [-1.342, 4.61, 19.479], [-3.454, 1.805, 19.488], [-4.591, 4.608, 20.609], [-0.204, 1.804, 20.623], [-2.391, 0.397, 21.678], [-2.397, 3.21, 21.675], [-4.556, 1.797, 22.728], [-0.222, 4.61, 22.702]]}, "structure_relaxed_in_r2scan": {"lattice_angstrom": [[0.0, 5.61, 0.0], [-6.478, 0.0, 0.0], [0.954, 1.779, 39.446]], "species": ["Sn", "Sn", "Rh", "Rh", "Sn", "Rh", "Sn", "Sn", "O", "O", "O", "O", "Zn", "Zn", "Zn", "Zn", "O", "O", "O", "O", "Zn", "Zn", "Zn", "Zn", "O", "O", "O", "O", "Zn", "Zn", "Zn", "Zn", "O", "O", "O", "O", "Zn", "Zn", "Zn", "Zn", "O", "O", "O", "O", "Zn", "Zn", "Zn", "Zn", "O", "O", "O", "O", "Zn", "Zn", "Zn", "Zn", "O", "O", "O", "O", "Zn", "Zn", "Zn", "Zn", "O", "O", "O", "O", "Zn", "Zn", "Zn", "Zn", "O", "O", "O", "O", "Zn", "Zn", "Zn", "Zn", "Sn", "Sn", "Sn", "Sn", "Rh", "Rh", "Sn", "Sn", "Sn", "Sn", "Rh", "Rh", "Sn", "Sn", "Sn", "Sn", "Rh", "Rh", "Sn", "Sn"], "cartesian_positions_angstrom": [[-2.291, 0.02, -15.581], [-4.381, 2.82, -15.586], [-0.122, 1.466, -14.778], [-0.114, 4.183, -14.778], [-3.873, 0.009, -13.041], [-4.352, 2.813, -13.031], [-1.782, 2.832, -13.046], [-0.316, 0.018, -12.658], [-4.872, 2.821, -10.776], [-1.607, 2.817, -10.81], [-0.075, 5.617, -10.577], [-3.319, 5.612, -10.781], [-4.878, 4.633, -10.081], [-3.267, 1.88, -10.185], [-6.459, 1.952, -10.094], [-1.762, 4.65, -10.074], [-4.883, 4.677, -8.115], [-3.248, 1.878, -8.183], [-6.494, 1.886, -8.126], [-1.665, 4.67, -8.122], [-3.273, 0.026, -7.502], [-6.512, 0.005, -7.521], [-4.858, 2.801, -7.503], [-1.645, 2.798, -7.495], [-3.252, 0.006, -5.531], [-4.864, 2.805, -5.531], [-0.014, 0.002, -5.541], [-1.63, 2.805, -5.526], [-4.874, 4.678, -4.906], [-0.007, 1.869, -4.904], [-1.631, 4.678, -4.905], [-3.248, 1.872, -4.896], [-4.858, 4.675, -2.929], [0.0, 1.87, -2.929], [-1.619, 4.675, -2.929], [-3.239, 1.87, -2.929], [-3.239, 0.0, -2.296], [-4.858, 2.805, -2.296], [0.0, 0.0, -2.296], [-1.619, 2.805, -2.296], [-3.239, 0.0, -0.316], [-4.858, 2.805, -0.316], [0.0, 0.0, -0.316], [-1.619, 2.805, -0.316], [-4.858, 4.675, 0.316], [0.0, 1.87, 0.316], [-1.619, 4.675, 0.316], [-3.239, 1.87, 0.316], [-4.858, 4.675, 2.296], [0.0, 1.87, 2.296], [-1.619, 4.675, 2.296], [-3.239, 1.87, 2.296], [-3.239, 0.0, 2.929], [-4.858, 2.805, 2.929], [0.0, 0.0, 2.929], [-1.619, 2.805, 2.929], [-3.232, 0.0, 4.917], [-4.855, 2.803, 4.903], [0.006, -0.002, 4.903], [-1.617, 2.805, 4.917], [-4.857, 4.67, 5.526], [0.009, 1.865, 5.527], [-1.606, 4.679, 5.538], [-3.242, 1.874, 5.539], [-1.583, 4.69, 7.526], [-3.254, 1.884, 7.527], [0.022, 1.857, 7.504], [-4.859, 4.662, 7.503], [0.041, 5.621, 8.182], [-4.877, 2.818, 8.181], [-3.24, -0.01, 8.09], [-1.597, 2.796, 8.088], [0.086, 5.626, 10.178], [-4.906, 2.823, 10.176], [-3.236, -0.03, 10.063], [-1.584, 2.778, 10.062], [-4.791, 4.672, 10.907], [-0.025, 1.866, 10.887], [-3.228, 1.86, 10.647], [-1.592, 4.665, 10.653], [-1.434, 4.609, 13.238], [-3.377, 1.805, 13.224], [-0.324, 1.805, 13.971], [-4.506, 4.611, 13.933], [-2.44, 0.399, 15.316], [-2.418, 3.207, 15.316], [-4.693, 1.802, 16.188], [-0.15, 4.609, 16.19], [-1.368, 1.801, 17.413], [-3.484, 4.606, 17.412], [-5.656, 3.202, 18.404], [-5.665, 0.401, 18.414], [-1.362, 4.604, 19.46], [-3.468, 1.799, 19.474], [-4.584, 4.604, 20.583], [-0.229, 1.8, 20.611], [-2.408, 0.391, 21.704], [-2.408, 3.205, 21.691], [-4.586, 1.799, 22.663], [-0.215, 4.603, 22.612]]}}], "notes_on_the_results": {"notes": ["at electron barriers under 0.37 eV the Fermi level is inside r²SCAN's own conduction band, whose electrons may hold the barrier up", "the search could add or remove atoms at the chemical potentials given, as if from a reservoir, and the interface energy includes what that gained; had the two crystals been their only source, with pure elements left over, the same cells would give 1.15 J/m², or less if those elements reacted in turn"]}, "run_times": ["structure search with the learned potential PET-MAD, 2 runs (73 to 100 atoms): 278 to 393 s each on 16 vCPUs (AMD EPYC, Intel Xeon).", "r²SCAN relaxation in our DFT code, 2 runs (73 to 100 atoms): 73 to 79 s each on 16 vCPUs (AMD EPYC).", "r²SCAN single point in our DFT code (73 atoms): 195 s on 16 vCPUs (AMD EPYC).", "r²SCAN single point in our DFT code (100 atoms): 90 s on 16 vCPUs (AMD EPYC)."]}